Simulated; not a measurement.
{"material": "amorphous Ti₀.₉Sc₀.₁O₁.₉₅ on monolayer MoTe₂", "family": "amorphous insulators on monolayer channels", "design": {"channel": "MoTe2", "host": "Ti", "guest": "Sc", "share": 0.1, "nitrogen": 0}, "what": "one periodic stack of amorphous Ti₀.₉Sc₀.₁O₁.₉₅ and monolayer MoTe₂, with two interfaces", "formula": "Mo12Sc4Ti40H8O90Te24", "method": "A stack is periodic, with one perfect trigonal prismatic sheet of 12 formula units between the two faces of a film of the insulator. The film was melted and quenched alone by the learned potential PET-MAD, with every mass set to 25 u, and four hydrogens on each face, which extra anions balance (two H₂O in an oxide). Restraints kept it within 21 Å, the anions apart, and each hydrogen on an anion near its face. That potential, with D3's dispersion, laid the sheet on the film and set the stack's height. Then r²SCAN+rVV10 relaxed its atoms for up to about eight steps at Γ, and r²SCAN at one other k-point lined up the sheet and the film's middle by the potentials at their atoms. The insulator's edges are medians over 6 cells of the glass alone, which PET-MAD quenched and r²SCAN relaxed. They are from PBE0 with 1/ε∞ of exact exchange, in one snapshot of PET-MAD's zero-point and 300 K vibrations. The sheet is cut from the 2H crystal, as r²SCAN+rVV10 relaxes that. Its edges are the free sheet's in HSE06, each moved as spin–orbit coupling moves r²SCAN's. The code is our DFT code, but for the crystal, the spin–orbit shifts and the glass's ε∞, which are VASP's.", "check_against_measurements": {"summary": "This method failed its check, against 20 barriers for holes by photoemission on MoS₂ and WS₂ of one or more layers. A change of insulator was 1.31 eV off (root mean square), where 0.5 was allowed and predicting no change gives 1.28. The values were 1.0 eV off, and the worst, one each of TiO₂ and ZnO, 2.5 eV. Three changes of channel on silica were 0.95 eV off, against 0.57. Six conduction edges by internal photoemission were from 0.4 eV too low to 1.4 eV too high. These figures are from before hydrogen was tethered to the anions in the melt. The channel's gap, which the barrier for electrons subtracts, is unchecked, as are the density, the permittivity and the bonds.", "properties": {}}, "caveats": ["The barriers rest on the dipoles of the film's faces, which the potential and the assumed amount of hydrogen set, and the standard errors leave that out. The potential feels no long-range field, and nothing keeps a film unpolarised. So a stack's barriers are for the film's middle, between faces whose own can differ by 2 eV. An insulator that is grown on a sheet may meet it quite differently, and its screening of the sheet's gap isn't included.", "A stack has a gap if r²SCAN gives it over 0.3 eV at its one k-point. The others are averaged in, and the mean is unsound if they are the majority.", "By our own rule, a cell is partly crystallised if its cations' strongest Bragg peak is over half a perfect crystal's. Glassy ones have 0.15 to 0.4 of it, and some lie between.", "The hybrid's gaps of these glasses can miss those of real films by about 2 eV either way. Silica's is 9.9 eV against a measured 8.9 (Afanas'ev and Stesmans, 2000).", "The quick quench leaves defects in some films, such as molecules of water, or silicon with under four anions."], "this_stack": {"electron_barrier_ev": 0.05, "hole_barrier_ev": 3.346, "r2scan_gap_at_one_k_point_ev": 1.05}, "mean_of_all_stacks": {"electron_barrier_ev": -0.042, "hole_barrier_ev": 3.437, "percent_with_a_gap": 100.0}, "partly_crystallised": false, "strongest_bragg_peak_of_the_cations": 0.223, "closest_pair_across_without_hydrogen": {"atoms": "Te–O", "angstrom": 2.86}, "hydrogens_on_no_anion": 0, "quench_ps": 14.4, "structure_from_learned_potential": {"lattice_angstrom": [[12.271, 0.0, 0.0], [-6.135, 10.627, 0.0], [0.0, 0.0, 23.556]], "sites_fractional": [["Mo", 0.1864, 0.6935, 0.0707], ["Te", 0.8548, 0.3616, 0.9943], ["Te", 0.8542, 0.3612, 0.1476], ["Mo", 0.3525, 0.0278, 0.0692], ["Te", 0.0192, 0.6919, 0.9943], ["Te", 0.0206, 0.6949, 0.1474], ["Mo", 0.1865, 0.1944, 0.0698], ["Te", 0.8515, 0.8594, 0.9948], ["Te", 0.8544, 0.8605, 0.1478], ["Mo", 0.3525, 0.5269, 0.0713], ["Te", 0.0189, 0.1942, 0.9948], ["Te", 0.0211, 0.1952, 0.1466], ["Mo", 0.521, 0.8622, 0.0711], ["Te", 0.1876, 0.527, 0.9944], ["Te", 0.188, 0.5296, 0.1482], ["Mo", 0.5203, 0.3616, 0.0706], ["Te", 0.1851, 0.0267, 0.9933], ["Te", 0.185, 0.0261, 0.1449], ["Mo", 0.6869, 0.6939, 0.0721], ["Te", 0.3535, 0.3613, 0.9943], ["Te", 0.3526, 0.3598, 0.1468], ["Mo", 0.8529, 0.0266, 0.0713], ["Te", 0.5207, 0.6941, 0.996], ["Te", 0.5185, 0.6944, 0.1479], ["Mo", 0.6901, 0.194, 0.0708], ["Te", 0.3535, 0.8598, 0.9943], ["Te", 0.3532, 0.8638, 0.1455], ["Mo", 0.853, 0.5271, 0.0714], ["Te", 0.5227, 0.1935, 0.9957], ["Te", 0.5219, 0.1942, 0.1452], ["Mo", 0.0185, 0.8592, 0.0698], ["Te", 0.687, 0.5282, 0.9949], ["Te", 0.6857, 0.5264, 0.1479], ["Mo", 0.0215, 0.3628, 0.0711], ["Te", 0.6875, 0.0265, 0.9944], ["Te", 0.6869, 0.027, 0.1482], ["O", 0.7845, 0.5023, 0.3878], ["Ti", 0.6267, 0.4483, 0.6338], ["O", 0.568, 0.1501, 0.5483], ["O", 0.3174, 0.6148, 0.5507], ["Ti", 0.0359, 0.9746, 0.572], ["Ti", 0.8477, 0.9254, 0.6758], ["Ti", 0.6295, 0.1692, 0.3554], ["O", 0.9791, 0.2177, 0.6037], ["O", 0.3312, 0.7667, 0.2554], ["Ti", 0.4025, 0.2115, 0.3092], ["O", 0.0519, 0.9141, 0.2843], ["Ti", 0.5622, 0.388, 0.8099], ["Ti", 0.0645, 0.727, 0.5096], ["O", 0.9304, 0.2362, 0.8172], ["O", 0.3961, 0.561, 0.8685], ["O", 0.191, 0.5851, 0.3425], ["O", 0.1927, 0.399, 0.797], ["Ti", 0.6214, 0.4515, 0.3599], ["O", 0.4188, 0.3904, 0.785], ["Ti", 0.6152, 0.2009, 0.6203], ["Ti", 0.6701, 0.6446, 0.7508], ["O", 0.7009, 0.2646, 0.4175], ["O", 0.2767, 0.2443, 0.6734], ["O", 0.4861, 0.4549, 0.609], ["O", 0.5247, 0.646, 0.7597], ["O", 0.8665, 0.8423, 0.6058], ["Ti", 0.3809, 0.79, 0.5191], ["O", 0.6217, 0.5777, 0.3179], ["O", 0.8357, 0.3611, 0.5179], ["O", 0.1572, 0.5537, 0.6528], ["O", 0.46, 0.6628, 0.6487], ["O", 0.7989, 0.738, 0.4932], ["O", 0.7343, 0.5632, 0.5787], ["O", 0.2092, 0.8986, 0.3833], ["O", 0.3669, 0.558, 0.2738], ["O", 0.5566, 0.647, 0.5392], ["Ti", 0.1181, 0.4298, 0.3799], ["O", 0.7413, 0.377, 0.6212], ["Ti", 0.8377, 0.4947, 0.5609], ["O", 0.963, 0.4432, 0.7541], ["O", 0.0879, 0.867, 0.5462], ["Ti", 0.1038, 0.21, 0.6395], ["O", 0.6285, 0.5455, 0.4339], ["O", 0.735, 0.3686, 0.8229], ["O", 0.2836, 0.019, 0.7159], ["O", 0.7404, 0.9806, 0.4], ["Ti", 0.6907, 0.7512, 0.3401], ["Ti", 0.4048, 0.079, 0.5258], ["O", 0.4583, 0.7487, 0.461], ["O", 0.7832, 0.8989, 0.3029], ["O", 0.5717, 0.8968, 0.7304], ["Ti", 0.3653, 0.2719, 0.4542], ["O", 0.1447, 0.1493, 0.7854], ["O", 0.7972, 0.7952, 0.7255], ["Ti", 0.1715, 0.7187, 0.3771], ["Ti", 0.6786, 0.989, 0.5698], ["O", 0.4189, 0.5495, 0.3855], ["O", 0.2457, 0.1478, 0.3388], ["Sc", 0.1926, 0.3614, 0.5059], ["Ti", 0.367, 0.4467, 0.3203], ["O", 0.4517, 0.3391, 0.3854], ["O", 0.7254, 0.1329, 0.6237], ["Sc", 0.3043, 0.1803, 0.7454], ["Ti", 0.8158, 0.6527, 0.4339], ["O", 0.3965, 0.2344, 0.5318], ["O", 0.0834, 0.2944, 0.7052], ["Ti", 0.3561, 0.969, 0.6661], ["O", 0.3769, 0.9288, 0.4839], ["Sc", 0.8738, 0.0533, 0.4646], ["O", 0.6368, 0.7521, 0.413], ["O", 0.0062, 0.234, 0.4906], ["O", 0.7306, 0.1894, 0.7407], ["Ti", 0.1122, 0.155, 0.3696], ["O", 0.9732, 0.0, 0.5127], ["Ti", 0.7326, 0.7575, 0.5532], ["Ti", 0.4205, 0.5627, 0.5885], ["O", 0.2177, 0.7467, 0.5487], ["O", 0.1934, 0.3471, 0.3394], ["Ti", 0.5054, 0.5946, 0.4506], ["O", 0.5571, 0.016, 0.4034], ["Ti", 0.3689, 0.5153, 0.7954], ["O", 0.5046, 0.2727, 0.6347], ["O", 0.4973, 0.236, 0.7659], ["O", 0.5127, 0.3372, 0.8814], ["O", 0.0002, 0.6048, 0.5763], ["Ti", 0.9221, 0.2677, 0.5423], ["O", 0.1731, 0.1556, 0.5771], ["O", 0.0364, 0.7053, 0.3413], ["Ti", 0.5526, 0.8585, 0.4], ["O", 0.3766, 0.1165, 0.4467], ["Ti", 0.8424, 0.3074, 0.7873], ["O", 0.3613, 0.8139, 0.3741], ["O", 0.1954, 0.468, 0.4428], ["O", 0.007, 0.108, 0.2932], ["O", 0.5072, 0.8897, 0.5661], ["O", 0.4494, 0.0889, 0.342], ["O", 0.9979, 0.7808, 0.4438], ["Sc", 0.1309, 0.4805, 0.7277], ["Ti", 0.3635, 0.6985, 0.3079], ["O", 0.8422, 0.0475, 0.7216], ["O", 0.2674, 0.3858, 0.5904], ["O", 0.8402, 0.7492, 0.3677], ["O", 0.2038, 0.2258, 0.4436], ["O", 0.3288, 0.0114, 0.5932], ["O", 0.7778, 0.1151, 0.5165], ["O", 0.96, 0.4093, 0.398], ["O", 0.6766, 0.5602, 0.8135], ["Ti", 0.3781, 0.9798, 0.4037], ["Ti", 0.4352, 0.7471, 0.7083], ["Ti", 0.8326, 0.0599, 0.3358], ["O", 0.3556, 0.1045, 0.2466], ["Ti", 0.0669, 0.2365, 0.7793], ["O", 0.1357, 0.6781, 0.4499], ["Ti", 0.6976, 0.0451, 0.6998], ["Ti", 0.1542, 0.5808, 0.5809], ["O", 0.0195, 0.039, 0.6551], ["O", 0.7271, 0.8956, 0.526], ["O", 0.3908, 0.4311, 0.4856], ["O", 0.526, 0.0763, 0.6754], ["Ti", 0.0286, 0.8448, 0.3715], ["O", 0.4143, 0.352, 0.2762], ["O", 0.3442, 0.8149, 0.6805], ["O", 0.8789, 0.5686, 0.485], ["O", 0.7118, 0.9239, 0.6372], ["Ti", 0.3511, 0.282, 0.6021], ["O", 0.9601, 0.1705, 0.3868], ["O", 0.0741, 0.4312, 0.5452], ["O", 0.0235, 0.9942, 0.3901], ["O", 0.7396, 0.1357, 0.3157], ["O", 0.6064, 0.3087, 0.3209], ["O", 0.5433, 0.7926, 0.3284], ["O", 0.6526, 0.5224, 0.7014], ["O", 0.31, 0.6165, 0.7539], ["Ti", 0.8391, 0.4106, 0.4367], ["H", 0.3688, 0.0342, 0.2528], ["H", 0.0253, 0.9781, 0.2816], ["H", 0.1402, 0.9601, 0.2738], ["H", 0.0446, 0.1778, 0.267], ["H", 0.7882, 0.4548, 0.835], ["H", 0.5523, 0.2977, 0.9017], ["H", 0.4758, 0.6257, 0.8832], ["H", 0.539, 0.1915, 0.7524]]}, "structure_after_r2scan": {"lattice_angstrom": [[12.271, 0.0, 0.0], [-6.135, 10.627, 0.0], [0.0, 0.0, 23.556]], "sites_fractional": [["Mo", 0.2236, 0.7261, 0.0678], ["Te", 0.8757, 0.3932, 0.9874], ["Te", 0.8754, 0.3928, 0.1475], ["Mo", 0.357, 0.0431, 0.0663], ["Te", 0.0406, 0.7241, 0.9975], ["Te", 0.0409, 0.7263, 0.137], ["Mo", 0.2223, 0.2252, 0.0674], ["Te", 0.8718, 0.8905, 0.9871], ["Te", 0.8745, 0.8917, 0.1467], ["Mo", 0.3583, 0.5437, 0.0685], ["Te", 0.0408, 0.2258, 0.9975], ["Te", 0.0403, 0.2255, 0.1368], ["Mo", 0.5416, 0.9093, 0.0674], ["Te", 0.2088, 0.5595, 0.9882], ["Te", 0.2066, 0.5594, 0.1476], ["Mo", 0.5413, 0.4085, 0.0678], ["Te", 0.2064, 0.0597, 0.9867], ["Te", 0.2037, 0.0559, 0.1455], ["Mo", 0.7227, 0.7247, 0.0677], ["Te", 0.3732, 0.3927, 0.9888], ["Te", 0.3734, 0.3909, 0.1476], ["Mo", 0.8582, 0.0426, 0.0671], ["Te", 0.5405, 0.7252, 0.9991], ["Te", 0.5412, 0.7266, 0.1381], ["Mo", 0.7272, 0.2258, 0.0672], ["Te", 0.374, 0.8918, 0.9875], ["Te", 0.375, 0.8964, 0.1462], ["Mo", 0.8583, 0.5426, 0.0676], ["Te", 0.5431, 0.2247, 0.0009], ["Te", 0.5435, 0.2255, 0.136], ["Mo", 0.0388, 0.9063, 0.0659], ["Te", 0.707, 0.5583, 0.988], ["Te", 0.7074, 0.5584, 0.1478], ["Mo", 0.0412, 0.4084, 0.0673], ["Te", 0.7083, 0.0585, 0.9872], ["Te", 0.7085, 0.0587, 0.1474], ["O", 0.783, 0.5038, 0.3896], ["Ti", 0.6178, 0.4299, 0.633], ["O", 0.5522, 0.1329, 0.5488], ["O", 0.3076, 0.6008, 0.5498], ["Ti", 0.018, 0.9548, 0.5738], ["Ti", 0.8242, 0.8972, 0.6702], ["Ti", 0.6315, 0.1721, 0.3571], ["O", 0.9678, 0.209, 0.6105], ["O", 0.3413, 0.7639, 0.2502], ["Ti", 0.4209, 0.2241, 0.3126], ["O", 0.0363, 0.9049, 0.2849], ["Ti", 0.5636, 0.3776, 0.814], ["Ti", 0.0569, 0.7141, 0.5099], ["O", 0.9251, 0.2176, 0.8218], ["O", 0.4165, 0.5676, 0.867], ["O", 0.1918, 0.5933, 0.34], ["O", 0.1951, 0.3947, 0.8031], ["Ti", 0.617, 0.4574, 0.3569], ["O", 0.418, 0.3802, 0.7856], ["Ti", 0.5959, 0.1829, 0.6215], ["Ti", 0.6652, 0.6257, 0.7494], ["O", 0.698, 0.2596, 0.4213], ["O", 0.2614, 0.2316, 0.6756], ["O", 0.4787, 0.4441, 0.6123], ["O", 0.5198, 0.6277, 0.7541], ["O", 0.858, 0.8166, 0.6051], ["Ti", 0.3628, 0.7714, 0.5171], ["O", 0.6592, 0.6086, 0.319], ["O", 0.8357, 0.3532, 0.517], ["O", 0.1546, 0.5339, 0.6559], ["O", 0.4457, 0.6477, 0.6453], ["O", 0.7872, 0.7215, 0.497], ["O", 0.7187, 0.5283, 0.5753], ["O", 0.2123, 0.8984, 0.3833], ["O", 0.3544, 0.5417, 0.2752], ["O", 0.5591, 0.6496, 0.538], ["Ti", 0.1159, 0.4434, 0.3796], ["O", 0.7304, 0.3506, 0.622], ["Ti", 0.8331, 0.4768, 0.5625], ["O", 0.9553, 0.4207, 0.7578], ["O", 0.0775, 0.8564, 0.5454], ["Ti", 0.0826, 0.1825, 0.6461], ["O", 0.6266, 0.5444, 0.432], ["O", 0.73, 0.352, 0.8292], ["O", 0.2718, 0.0103, 0.7196], ["O", 0.7347, 0.9635, 0.3943], ["Ti", 0.6986, 0.7649, 0.3413], ["Ti", 0.3868, 0.0618, 0.5284], ["O", 0.4387, 0.7339, 0.458], ["O", 0.7843, 0.9034, 0.2963], ["O", 0.552, 0.8742, 0.7259], ["Ti", 0.3661, 0.2672, 0.458], ["O", 0.1503, 0.1427, 0.7927], ["O", 0.7867, 0.7793, 0.7241], ["Ti", 0.1748, 0.7245, 0.3772], ["Ti", 0.6563, 0.9756, 0.5657], ["O", 0.4138, 0.5194, 0.3832], ["O", 0.2672, 0.2118, 0.3283], ["Sc", 0.1907, 0.3616, 0.5033], ["Ti", 0.3453, 0.424, 0.3205], ["O", 0.4713, 0.3227, 0.3975], ["O", 0.6955, 0.098, 0.6275], ["Sc", 0.3045, 0.177, 0.7487], ["Ti", 0.8187, 0.6537, 0.4363], ["O", 0.3786, 0.2191, 0.5363], ["O", 0.0742, 0.2722, 0.7141], ["Ti", 0.34, 0.9561, 0.6698], ["O", 0.3637, 0.9175, 0.4848], ["Sc", 0.855, 0.0458, 0.4646], ["O", 0.6217, 0.7412, 0.4143], ["O", 0.0042, 0.2199, 0.4949], ["O", 0.7144, 0.1714, 0.7496], ["Ti", 0.113, 0.1647, 0.369], ["O", 0.9289, 0.9701, 0.52], ["Ti", 0.7318, 0.7873, 0.5473], ["Ti", 0.4199, 0.5527, 0.5842], ["O", 0.2071, 0.7338, 0.5517], ["O", 0.1654, 0.3466, 0.3398], ["Ti", 0.5051, 0.5864, 0.4496], ["O", 0.5547, 0.0111, 0.4051], ["Ti", 0.3765, 0.5102, 0.7968], ["O", 0.4916, 0.2557, 0.6362], ["O", 0.4934, 0.2239, 0.7702], ["O", 0.5124, 0.3368, 0.8845], ["O", 0.9938, 0.59, 0.5803], ["Ti", 0.9221, 0.2587, 0.5452], ["O", 0.1505, 0.1364, 0.5821], ["O", 0.0391, 0.7076, 0.3402], ["Ti", 0.5428, 0.8489, 0.3998], ["O", 0.3631, 0.1043, 0.451], ["Ti", 0.8372, 0.2898, 0.794], ["O", 0.3632, 0.8156, 0.3712], ["O", 0.1956, 0.4725, 0.4427], ["O", 0.0075, 0.1092, 0.2938], ["O", 0.4855, 0.8727, 0.5657], ["O", 0.4492, 0.0962, 0.3467], ["O", 0.9989, 0.7727, 0.4442], ["Sc", 0.125, 0.4616, 0.7316], ["Ti", 0.3639, 0.6936, 0.3041], ["O", 0.8084, 0.0199, 0.7087], ["O", 0.2643, 0.3768, 0.587], ["O", 0.8483, 0.7724, 0.3771], ["O", 0.2085, 0.2351, 0.4411], ["O", 0.3141, 0.9978, 0.5971], ["O", 0.7728, 0.1141, 0.5205], ["O", 0.953, 0.4028, 0.3978], ["O", 0.6753, 0.55, 0.8134], ["Ti", 0.3795, 0.9786, 0.4059], ["Ti", 0.4143, 0.7276, 0.7042], ["Ti", 0.8306, 0.0562, 0.3324], ["O", 0.3841, 0.1357, 0.2465], ["Ti", 0.0745, 0.2323, 0.7901], ["O", 0.1404, 0.6766, 0.4505], ["Ti", 0.6699, 0.0346, 0.704], ["Ti", 0.1481, 0.569, 0.5847], ["O", 0.9982, 0.0116, 0.6578], ["O", 0.6911, 0.8917, 0.5067], ["O", 0.3926, 0.4296, 0.4902], ["O", 0.51, 0.0639, 0.6811], ["Ti", 0.029, 0.8445, 0.3706], ["O", 0.4774, 0.3951, 0.2956], ["O", 0.3225, 0.7983, 0.6804], ["O", 0.8804, 0.5643, 0.4877], ["O", 0.6989, 0.8833, 0.6152], ["Ti", 0.335, 0.2728, 0.6042], ["O", 0.9519, 0.1466, 0.3906], ["O", 0.0701, 0.4225, 0.5465], ["O", 0.0666, 0.0084, 0.3876], ["O", 0.7401, 0.1367, 0.3176], ["O", 0.619, 0.3104, 0.3236], ["O", 0.5405, 0.786, 0.3282], ["O", 0.6551, 0.5048, 0.701], ["O", 0.3053, 0.6021, 0.7546], ["Ti", 0.8339, 0.4083, 0.4371], ["H", 0.3979, 0.0648, 0.2439], ["H", 0.0286, 0.9814, 0.2804], ["H", 0.104, 0.9154, 0.2602], ["H", 0.0407, 0.1704, 0.2635], ["H", 0.7785, 0.4247, 0.8532], ["H", 0.528, 0.2824, 0.91], ["H", 0.48, 0.6373, 0.8889], ["H", 0.5333, 0.1776, 0.7568]]}, "definitions": "The barrier for holes is the channel's valence edge less the insulator's, and that for electrons is the insulator's conduction edge less the channel's. By our own rule, the glass's valence edge passes over one filled level for every 20 anions, which in oxides usually puts it 0.2 to 0.7 eV under the highest, and with nitrogen can put it further. Its conduction edge passes over up to as many empty levels that are spread over fewer than ten atoms.", "run_times": ["r²SCAN and HSE06 on the channel in our DFT code, 2 runs (3 to 12 atoms): 17 to 235 s each on 16 vCPUs (AMD EPYC, Intel Xeon).", "melt, quench and vibrations of the glass with PET-MAD, 6 runs (106 atoms): 1,578 to 1,669 s each on 4 vCPUs (AMD EPYC).", "r²SCAN relaxation of the glass in our DFT code, 6 runs (106 atoms): 140 to 824 s each on 16 vCPUs (AMD EPYC, Intel Xeon).", "levels of the glass in our DFT code, once with HSE06 and twice with dielectric-dependent PBE0, 6 runs (106 atoms): 296 to 1,146 s each on 16 vCPUs (AMD EPYC, Intel Xeon).", "melt and quench of the film with PET-MAD, 16 runs (142 atoms): 2,357 to 2,629 s each on 4 vCPUs (AMD EPYC).", "relaxation of the sheet on the film with PET-MAD and D3, 16 runs (178 atoms): 310 to 706 s each on 4 vCPUs (AMD EPYC, Intel Xeon).", "r²SCAN+rVV10 relaxation of the stack in our DFT code, 16 runs (178 atoms): 113 to 426 s each on 16 vCPUs (AMD EPYC, Intel Xeon)."]}